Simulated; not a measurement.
{"reaction": "Si(CH2Ph)Cl3 → SiCl3 + CH2Ph", "what": "Loss of CH2Ph from (benzyl)trichlorosilane as a radical, in the gas", "ligands": {"CH2Ph": "benzyl"}, "about": "Each species is calculated as one uncharged molecule in vacuum, in its lowest form found, whatever its form in a real solid, liquid or vapour. Molecules are chosen to fill series, and some have never been made.", "series": ["Loss of CH2Ph from M(CH2Ph)Cl3 as a radical, in the gas", "Loss of X from SiCl3X as a radical, in the gas", "Loss of CH2Ph from Si(CH2Ph)Z3 as a radical, in the gas"], "method": {"program": "The DFT code, in Gaussian basis sets, with all electrons and scalar relativity (X2C).", "structures": "Shapes, conformers and spins were searched with the learned potential OrbMol-v2. The lowest few of each spin were then relaxed in PBE0-D3(BJ), which also gave the harmonic vibrations. That used x2c-TZVPPall on C and H, and the energies' basis on other atoms.", "energies": "Single points on those structures, each with a search for lower electronic states, in x2c-TZVPPall (quadruple zeta from K on) with added diffuse functions, and with no counterpoise correction. Open shells are unrestricted, and so is a singlet where that lowers it. Each species has the spin that is lowest in ωB97M-V, which is the main method. ωB97M(2) is a double hybrid.", "CCSD(T)": "On restricted Hartree–Fock orbitals, in x2c-TZVPPall, plus MP2's change on going to x2c-QZVPPall with added diffuse functions. Hf to Hg instead have cc-pwCVTZ-PP and cc-pwCVQZ-PP, with core potentials. The valence is correlated, with any shells just under it, and the rest is frozen. It isn't extrapolated to a complete basis.", "thermal_terms": "An ideal gas at 1 bar, of rigid rotors with PBE0-D3(BJ)'s unscaled harmonic vibrations. The entropy of modes under about 100 cm⁻¹ is damped by Grimme's formula. Only one conformer counts, so entropies and free energies of floppy molecules are rough. All the methods share these terms, and the spin–orbit shift.", "charges_and_bond_orders": "Intrinsic charges and spin populations come from the DFT code's own form of intrinsic atomic orbitals, and bond orders are Wiberg–Mayer indices in similar orbitals.", "spin_orbit_coupling": "Only degenerate radicals' first-order lowering is counted, from their PBE0 orbitals, or for a free atom from the DFT code's built-in PBE atom."}, "check_against_measurements": "On 36 measured main-group bond enthalpies (nearly all to H, halogens or alkyls, and none of them to Ga or In), ωB97M-V is off by a mean of 10 kJ/mol (3.1%), and passes the marks that were set beforehand. Its changes between like molecules are 18% off, and 40 of the 40 clear ones have the right sign. The other methods' mean errors are PBE0-D3(BJ) 4.7% on 39, r²SCAN-D4 5.4% on 39, ωB97M(2) 3.3%, CCSD(T) 3.3% on 38. Cases that the two ωB97M functionals were probably fitted to don't count for those.", "check_of_the_search": "Of 139 random reactions that were searched again, with 2.5 times the effort and other random starts, 0 of 263 species and 2 of 32 saddles came out over 4 kJ/mol lower. The largest fall in a barrier was 41 kJ/mol (13%). The reaction enthalpies moved by a mean of 0.1 kJ/mol (0.04%). That leaves out 1 whose repeat hadn't ended.", "products_less_reactants": {"enthalpy_at_298_K_kJ_per_mol": {"ωB97M-V": 344.4, "PBE0-D3(BJ)": 320.9, "r²SCAN-D4": 300.1, "ωB97M(2)": 348.0, "CCSD(T)": 339.8}, "agreement": "The 5 values agree on its sign. They span 48 kJ/mol, or 14% of ωB97M-V's.", "its_parts_kJ_per_mol": {"ωB97M-V electronic energy": 356.5, "spin–orbit shift": 0.0, "PBE0-D3(BJ) zero-point energy": -12.8, "heating to 298 K": 0.7}, "PBE0-D3(BJ)_entropy_at_298_K_J_per_mol_K": 187, "ωB97M-V_Gibbs_energy_at_1_bar_kJ_per_mol": {"298 K": 289, "500 K": 248, "700 K": 207}, "D3(BJ)_dispersion's_part_of_PBE0's_value_kJ_per_mol": 18.6}, "the_broken_bond_in_PBE0-D3(BJ)": {"ligand": "CH2Ph", "distances_Å": {"Si–C": 1.859}, "bond_order": 0.84, "relaxed_force_constant_N_per_m": 285, "ligand's_intrinsic_charge_e": -0.24, "ligand's_Bader_charge_e": -0.63, "electronic_energy_to_part_the_unrelaxed_fragments_kJ_per_mol": 385, "their_relaxation_afterwards_kJ_per_mol": {"the rest": -1, "the ligand": -52}}, "ceilings_on_the_rate": {"method": "A rough ceiling, as no path was searched: the equilibrium constant, times the rate at which the two products would rejoin if every collision of hard spheres 5 Å across did so, and at most kT/h. A barrier to rejoining, a change of spin or the need to line up makes the real rate lower, perhaps by powers of ten. It's the forward rate alone, in the high-pressure limit, so a small molecule at a reactor's pressure can be far slower, and a surface far faster. The rates aren't checked against measurements, and an error of 10 kJ/mol changes one 8-fold at 300 °C. The methods share their entropies, whose error can be tenfold too, and isn't in the spread.", "200 °C": {"log10_of_the_rate_per_s": {"ωB97M-V": -18.3, "PBE0-D3(BJ)": -15.7, "r²SCAN-D4": -13.4, "ωB97M(2)": -18.6, "CCSD(T)": -17.7}, "spread_across_methods_in_powers_of_ten": 5.3, "in_ωB97M-V": {"set_by": "the products' parting", "ΔH_kJ_per_mol": 343, "log10_of_the_prefactor_of_exp(−ΔH/RT)_per_s": 19.7}}, "300 °C": {"log10_of_the_rate_per_s": {"ωB97M-V": -11.6, "PBE0-D3(BJ)": -9.4, "r²SCAN-D4": -7.5, "ωB97M(2)": -11.9, "CCSD(T)": -11.1}, "spread_across_methods_in_powers_of_ten": 4.4, "in_ωB97M-V": {"set_by": "the products' parting", "ΔH_kJ_per_mol": 343, "log10_of_the_prefactor_of_exp(−ΔH/RT)_per_s": 19.7}}, "400 °C": {"log10_of_the_rate_per_s": {"ωB97M-V": -6.8, "PBE0-D3(BJ)": -5.0, "r²SCAN-D4": -3.4, "ωB97M(2)": -7.1, "CCSD(T)": -6.5}, "spread_across_methods_in_powers_of_ten": 3.7, "in_ωB97M-V": {"set_by": "the products' parting", "ΔH_kJ_per_mol": 342, "log10_of_the_prefactor_of_exp(−ΔH/RT)_per_s": 19.7}}}, "species": [{"species": "Si(CH2Ph)Cl3", "name": "(benzyl)trichlorosilane", "formula": "C7H7Cl3Si", "spin": "singlet", "starts_relaxed": {"by the learned potential": 24, "by DFT, until clearly higher": 1}, "in_PBE0-D3(BJ)": {"bonds_to_the_centre": [{"ligand": "CH2Ph", "count": 1, "distances_Å": {"Si–C": 1.859}, "bond_order": 0.84, "relaxed_force_constant_N_per_m": 285, "ligand's_intrinsic_charge_e": -0.24}, {"ligand": "Cl", "count": 3, "distances_Å": {"Si–Cl": 2.041}, "bond_order": 0.89, "relaxed_force_constant_N_per_m": 284, "ligand's_intrinsic_charge_e": -0.31}], "angles_degrees": {"C–Si–Cl": [110, 111], "Cl–Si–Cl": [108]}, "centre's_charge_e": {"intrinsic": 1.15, "Bader": 2.9}, "dipole_moment_D": 1.88, "highest_filled_level_eV": -7.18, "orbital_gap_eV": 6.51, "zero_point_energy_kJ_per_mol": 328.1, "entropy_at_298_K_J_per_mol_K": 447, "strongest_harmonic_infrared_bands_[cm⁻¹,km/mol]": [[508, 50], [584, 112], [604, 156], [778, 45], [791, 56]], "atoms_Å": "Si 0.000 0.000 0.000; C -1.858 -0.707 -2.995; C -2.078 -1.662 -3.975; C -1.015 -2.162 -4.712; C 0.268 -1.698 -4.463; C 0.486 -0.743 -3.483; C -0.574 -0.235 -2.738; C -0.333 0.774 -1.657; H -2.693 -0.323 -2.420; H -3.084 -2.016 -4.163; H -1.186 -2.907 -5.478; H 1.105 -2.080 -5.035; H 1.492 -0.387 -3.292; H 0.528 1.408 -1.884; H -1.195 1.433 -1.524; Cl 0.309 1.465 1.388; Cl 1.659 -1.180 -0.068; Cl -1.577 -1.139 0.605"}}, {"species": "SiCl3", "name": "silicon trichloride", "formula": "Cl3Si", "spin": "doublet", "⟨S²⟩_in_ωB97M-V": 0.752, "starts_relaxed": {"by the learned potential": 16, "by DFT, until clearly higher": 3}, "in_PBE0-D3(BJ)": {"bonds_to_the_centre": [{"ligand": "Cl", "count": 3, "distances_Å": {"Si–Cl": 2.043}, "bond_order": 0.97, "relaxed_force_constant_N_per_m": 277, "ligand's_intrinsic_charge_e": -0.28}], "angles_degrees": {"Cl–Si–Cl": [109]}, "centre's_charge_e": {"intrinsic": 0.83, "Bader": 2.2}, "centre's_intrinsic_spin_population": 0.73, "dipole_moment_D": 0.56, "highest_filled_level_eV": -7.11, "orbital_gap_eV": 3.62, "zero_point_energy_kJ_per_mol": 13.2, "entropy_at_298_K_J_per_mol_K": 320, "strongest_harmonic_infrared_bands_[cm⁻¹,km/mol]": [[162, 2], [237, 5], [470, 19], [586, 336]], "atoms_Å": "Si 0.000 0.000 0.000; Cl 1.492 -1.090 -0.872; Cl 0.584 1.951 0.158; Cl -0.384 -0.747 1.862"}}, {"species": "CH2Ph", "name": "benzyl radical", "formula": "C7H7", "smiles": "[CH2]c1ccccc1", "spin": "doublet", "⟨S²⟩_in_ωB97M-V": 0.791}], "run_times": ["search over shapes, conformers and spins, with the learned potential OrbMol-v2, 3 runs (4 to 18 atoms): 11 to 92 s each on 4 vCPUs (AMD EPYC).", "PBE0-D3(BJ) relaxations and vibrations, in the DFT code (18 atoms): 176 s on 8 vCPUs (AMD EPYC).", "single points in four functionals, with PBE0's charges and bond orders, in the DFT code (18 atoms): 169 s on 8 vCPUs (Intel Xeon).", "PBE0-D3(BJ) relaxations and vibrations, in the DFT code, 2 runs (4 to 14 atoms): 69 to 91 s each on 4 vCPUs (AMD EPYC).", "single points in four functionals, with PBE0's charges and bond orders, in the DFT code, 2 runs (4 to 14 atoms): 15 to 86 s each on 4 vCPUs (AMD EPYC).", "CCSD(T) in a triple-zeta basis, and MP2 in a quadruple-zeta one, in the DFT code (18 atoms): 674 s on 32 vCPUs (Intel Xeon).", "CCSD(T) in a triple-zeta basis, and MP2 in a quadruple-zeta one, in the DFT code (4 atoms): 19 s on 8 vCPUs (AMD EPYC).", "CCSD(T) in a triple-zeta basis, and MP2 in a quadruple-zeta one, in the DFT code (14 atoms): 287 s on 16 vCPUs (AMD EPYC).", "PBE0-D3(BJ) single points of the two unrelaxed fragments, in the DFT code (4 atoms): 7 s on 8 vCPUs (AMD EPYC)."]}